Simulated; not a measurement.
{"subject": "A step of wet etching: the Si–O bond of Si(OH)₃–OSi(OH)₃, attacked in water by OH⁻, with 1 further water molecule", "context": "The cluster is a free molecule that stands for one site of SiO₂, with no lattice to hold it. The etchant is met in TMAH, KOH and ammonia baths. Clusters and etchants are crossed systematically, so this needn't be a workable etch, and one step's rate isn't a film's etch rate.", "cluster_smiles": "O[Si](O)(O)[O:2][Si:1](O)(O)O", "etchant_smiles": "[OH-:3]", "numbered_atoms": "1 is the centre, 2 leaves it, and 3 or an atom like it attacks. Protons on N, O, S and halogens are free to move, so the names are of the starting forms.", "total_charge": -1, "method": {"search": "A learned potential (OrbMol-v2), with a correction for the solvent that we fitted to DFT, searched at random for the complexes, intermediates and saddles, with protons passing directly or by way of the other molecules. It kept only paths on which the named etchant breaks the named bond, though a water may bind the centre too, and which leave the cluster's other bonds whole. So an attack by another of the molecules, on another bond or on a capping group may be faster. Most of that search ran on a quicker network that we taught to copy the potential, which then refined the lowest. All structures are closed shells, so no path by way of radicals, or of the solid's own electrons and holes, was searched.", "structures_and_vibrations": "B3LYP-D4 in PySCF, in a C-PCM continuum of water with SMD's radii (but at least 2 Å for metals), then converged the lowest candidates, followed each saddle downhill to both its ends by relaxations in short steps, and gave the vibrations, by differences of its forces. Its basis is def2-SVP on H to F, and def2-TZVP on heavier atoms without the main groups' f functions, with diffuse functions on N, chalcogens and halogens. Every structure, vibration and energy here is from DFT or beyond. ", "energies": "Final energies are single points by PySCF, in the def2-TZVPD basis with density fitting, in SMD's continuum of water at 25 °C, with SMD18's radii for Br and I and at least 2 Å for each metal. Elements past Kr have def2's scalar-relativistic core potentials, and there is no other relativity, no spin–orbit coupling and no counterpoise correction. The second continuum is C-PCM, with 1.2 times the van der Waals radii (1.32 Å for H, and at least 2.4 Å for metals) and no surface tensions. The values in a vacuum are on the same structures. There most ions with two or more negative charges don't bind their last electrons, which only the basis holds in. CCSD(T) is a composite estimate of its basis limit in a vacuum, with ωB97M-V's solvation energy added: Hartree–Fock in quadruple zeta, MP2's correlation extrapolated from triple and quadruple zeta (both by PySCF), and Psi4's DLPNO-CCSD(T) less its local MP2 in triple zeta, with its normal cut-offs, but for a tight one on pairs and looser ones on triples. The bases are jun-cc-pV(n+d)Z for H, B to F and Al to Cl, cc-pwCVnZ for the d block, and aug-cc-pwCVnZ less its highest diffuse shell for the heavier p block, with core potentials from Cu on. The d block's outer cores and the heavier p block's d shells are correlated, and other cores are frozen. On 14 small reactions of ours, the local approximation was 0.014 eV (0.6% of their mean size) from canonical CCSD(T) on average, and at most 0.04 eV (3%), and bound every complex a little too weakly.", "charges_and_bond_orders": "Charges, Wiberg's bond orders (both in intrinsic atomic orbitals) and frontier levels are ωB97M-V's in SMD. Atoms are numbered by their lines in that point's own structure, and angles are in degrees.", "free_energies": "A free energy adds to each method's energy the zero-point and thermal terms of a rigid rotor and harmonic oscillator, with Grimme's free-rotor entropy for soft modes, at 1 mol/L. Each state is the lowest arrangement that was found for it, with no symmetry number or entropy of conformers, so values are for one bond. Changes of conformer and of hydrogen bonds, the moves of protons away from an intermediate's centre or within the reactants' and products' complexes, and a metal's uptake of water are all taken to be fast.", "barriers_and_rates": "The barrier is the largest rise in free energy along the path, from the separate reactants, their complex, or any intermediate that is reached before that rise's top. B3LYP-D4, with estimated thermal terms, judges which minima off the path are so reached. But where such a minimum seemed deep enough to raise the barrier, and its way in lay within about 30 kJ/mol of that top, ωB97M-V at 25 °C settles it for all methods. Every method's barrier is along the path that is lowest by ωB97M-V, which needn't be its own lowest. Rates are Eyring's, with no tunnelling or recrossing. The continuum is that of pure water at 25 °C at every temperature, which is a rough stand-in for a hot or concentrated bath, and its own entropy is counted in the energy. Bringing molecules together costs a gas's entropy here, so a barrier from the separate reactants probably grows too fast with temperature, by roughly 15 kJ/mol in 100 K, and these rates give no reliable activation energy."}, "known_errors": "These calculations missed their check against measurements, in every method. On 31 measured rates of molecules in water, ωB97M-V's barriers are 13 kJ/mol (17%) off on average, which is over a hundredfold in rate. It orders 49 of 53 clearly different pairs of molecules' rates rightly, but its differences are about as far off as the measured ones are large. Against 19 etch rates of Si, Ge and their compounds, each taken as one site's barrier, it's 27 kJ/mol (30%) off, and orders only 16 of 21 clear pairs rightly, so it doesn't predict selectivities. Its 22 activation energies are 30 kJ/mol (51%) too low on average. No molecule tested an oxidation, fluoride's attack on Si, or any bond of Si or Ge but Si–O, and nothing tested HfO₂, ZrO₂, a low-k film or any III–V compound but AlN. For Si–O bonds, ωB97M-V's barriers are 13 kJ/mol (19%) too high on average for four methylsiloxanes with H₃O⁺ and OH⁻, but 30 (30%) too low against six etch rates of silica. The continuum alone hydrates a small ion too weakly, so with few waters the separate reactants lie too high, by tens of kJ/mol where there are none, and the levels above them are too low. The barrier can still be much higher, with so little water to carry a proton or hydrate the group that leaves. Water's own path also runs in such a bath, so a barrier above water's doesn't mean that this etchant slows the step. In our own tests, three new searches in place of the one, with an earlier and less thorough way of following them up, moved 102 barriers by 4 kJ/mol (6%) on average, 13 of them by over 10, and by at most 26. Converging and vibrating the structures again in a triple-zeta basis on every atom moved 21 smaller cases' barriers by 1.2 kJ/mol (1.4%) on average, and by at most 4. The forces leave out the grid's response. Adding it, on a finer grid, moved 34 structures' free energies by 0.3 kJ/mol on average (0.4% of a typical barrier), and by at most 3.", "separate_reactants": {"about": "The zero of every level is the cluster alone at 1 mol/L, and the etchant together with its waters at 1 mol/L, each in the continuum.", "cluster": {"centre": "Si6", "centre's_charge": 1.98, "centre's_neighbours": [{"atoms": "Si6–O5", "group": "O(Si), which leaves", "length_ang": 1.624, "bond_order": 0.7, "charge": -1.03, "hydrogen_bonds_accepted": 0}, {"atoms": "Si6–O7", "group": "OH", "length_ang": 1.631, "bond_order": 0.75, "charge": -0.92, "hydrogen_bonds_accepted": 0, "angle_from_the_leaving_atom": 113}, {"atoms": "Si6–O8", "group": "OH", "length_ang": 1.633, "bond_order": 0.75, "charge": -0.92, "hydrogen_bonds_accepted": 0, "angle_from_the_leaving_atom": 106}, {"atoms": "Si6–O9", "group": "OH", "length_ang": 1.634, "bond_order": 0.76, "charge": -0.92, "hydrogen_bonds_accepted": 0, "angle_from_the_leaving_atom": 110}], "highest_filled_eV": -11.518, "lowest_empty_eV": 0.468}, "etchant_with_its_waters": {"molecules": "OH⁻ + H₂O", "highest_filled_eV": -9.357}}, "mechanism": "associative: the centre takes a new group, and the bond breaks afterwards", "lowest_path_found": [{"point": "the reactants' complex", "molecules": "Si₂H₅O₇⁻ + 2 H₂O", "free_energy_at_25_C_kJ_per_mol": {"ωB97M-V": -52.7, "PBE0-D3(BJ)": -57.9, "r²SCAN-D4": -61.3, "LC-ωPBE-D3(BJ)": -49.5, "CCSD(T)": -52.3, "ωB97M-V in C-PCM": -69.8}, "energy_without_thermal_terms_by_ωB97M-V_kJ_per_mol": -117.7, "centre": "Si6", "centre's_charge": 1.89, "centre's_neighbours": [{"atoms": "Si6–O5", "group": "O(Si), which leaves", "length_ang": 1.653, "bond_order": 0.66, "charge": -1.04, "hydrogen_bonds_accepted": 0}, {"atoms": "Si6–O7", "group": "OH", "length_ang": 1.66, "bond_order": 0.71, "charge": -0.93, "hydrogen_bonds_accepted": 0, "angle_from_the_leaving_atom": 102}, {"atoms": "Si6–O8", "group": "O", "length_ang": 1.584, "bond_order": 0.96, "charge": -1.1, "hydrogen_bonds_accepted": 2, "angle_from_the_leaving_atom": 113}, {"atoms": "Si6–O9", "group": "OH", "length_ang": 1.659, "bond_order": 0.71, "charge": -0.93, "hydrogen_bonds_accepted": 0, "angle_from_the_leaving_atom": 108}]}, {"point": "saddle 1", "what": "Between the two ends of its descents, Si6–O11 forms.", "unstable_mode_per_cm": "223i", "that_mode_mostly_changes": ["Si6–O11"], "free_energy_at_25_C_kJ_per_mol": {"ωB97M-V": -1.0, "PBE0-D3(BJ)": 0.6, "r²SCAN-D4": -6.9, "LC-ωPBE-D3(BJ)": 5.1, "CCSD(T)": 2.7, "ωB97M-V in C-PCM": -19.5}, "energy_without_thermal_terms_by_ωB97M-V_kJ_per_mol": -70.7, "centre": "Si6", "centre's_charge": 1.9, "centre's_neighbours": [{"atoms": "Si6–O5", "group": "O(Si), which leaves", "length_ang": 1.649, "bond_order": 0.68, "charge": -1.03, "hydrogen_bonds_accepted": 0}, {"atoms": "Si6–O7", "group": "OH", "length_ang": 1.682, "bond_order": 0.66, "charge": -0.94, "hydrogen_bonds_accepted": 0, "angle_from_the_leaving_atom": 101}, {"atoms": "Si6–O8", "group": "OH", "length_ang": 1.659, "bond_order": 0.72, "charge": -0.92, "hydrogen_bonds_accepted": 0, "angle_from_the_leaving_atom": 115}, {"atoms": "Si6–O9", "group": "OH", "length_ang": 1.655, "bond_order": 0.73, "charge": -0.92, "hydrogen_bonds_accepted": 0, "angle_from_the_leaving_atom": 118}, {"atoms": "Si6–O11", "group": "OH", "length_ang": 2.314, "bond_order": 0.24, "charge": -0.91, "hydrogen_bonds_accepted": 2, "angle_from_the_leaving_atom": 83}]}, {"point": "intermediate 1", "what": "an adduct", "molecules": "Si₂H₇O₈⁻ + H₂O", "free_energy_at_25_C_kJ_per_mol": {"ωB97M-V": -32.7, "PBE0-D3(BJ)": -29.9, "r²SCAN-D4": -34.0, "LC-ωPBE-D3(BJ)": -27.8, "CCSD(T)": -33.1, "ωB97M-V in C-PCM": -51.2}, "energy_without_thermal_terms_by_ωB97M-V_kJ_per_mol": -104.9, "centre": "Si6", "centre's_charge": 1.87, "centre's_neighbours": [{"atoms": "Si6–O5", "group": "O(Si), which leaves", "length_ang": 1.764, "bond_order": 0.54, "charge": -1.05, "hydrogen_bonds_accepted": 0}, {"atoms": "Si6–O7", "group": "OH", "length_ang": 1.702, "bond_order": 0.65, "charge": -0.9, "hydrogen_bonds_accepted": 1, "angle_from_the_leaving_atom": 90}, {"atoms": "Si6–O8", "group": "OH", "length_ang": 1.708, "bond_order": 0.64, "charge": -0.89, "hydrogen_bonds_accepted": 1, "angle_from_the_leaving_atom": 89}, {"atoms": "Si6–O9", "group": "OH", "length_ang": 1.693, "bond_order": 0.68, "charge": -0.94, "hydrogen_bonds_accepted": 0, "angle_from_the_leaving_atom": 90}, {"atoms": "Si6–O11", "group": "OH", "length_ang": 1.767, "bond_order": 0.57, "charge": -0.97, "hydrogen_bonds_accepted": 0, "angle_from_the_leaving_atom": 178}]}, {"point": "saddle 2", "what": "Between the two ends of its descents, Si6–O5 breaks.", "unstable_mode_per_cm": "159i", "that_mode_mostly_changes": ["O5–Si6"], "free_energy_at_25_C_kJ_per_mol": {"ωB97M-V": -13.9, "PBE0-D3(BJ)": -9.3, "r²SCAN-D4": -14.0, "LC-ωPBE-D3(BJ)": -8.2, "CCSD(T)": -12.5, "ωB97M-V in C-PCM": -27.3}, "energy_without_thermal_terms_by_ωB97M-V_kJ_per_mol": -74.4, "centre": "Si6", "centre's_charge": 1.89, "centre's_neighbours": [{"atoms": "Si6–O5", "group": "O(Si), which leaves", "length_ang": 2.216, "bond_order": 0.26, "charge": -1.05, "hydrogen_bonds_accepted": 1}, {"atoms": "Si6–O7", "group": "OH", "length_ang": 1.666, "bond_order": 0.71, "charge": -0.93, "hydrogen_bonds_accepted": 0, "angle_from_the_leaving_atom": 81}, {"atoms": "Si6–O8", "group": "OH", "length_ang": 1.654, "bond_order": 0.73, "charge": -0.94, "hydrogen_bonds_accepted": 0, "angle_from_the_leaving_atom": 88}, {"atoms": "Si6–O9", "group": "OH", "length_ang": 1.691, "bond_order": 0.65, "charge": -0.95, "hydrogen_bonds_accepted": 0, "angle_from_the_leaving_atom": 173}, {"atoms": "Si6–O10", "group": "OH", "length_ang": 1.662, "bond_order": 0.71, "charge": -0.93, "hydrogen_bonds_accepted": 0, "angle_from_the_leaving_atom": 81}]}, {"point": "the products' complex", "molecules": "SiH₃O₄⁻ + SiH₄O₄ + H₂O", "free_energy_at_25_C_kJ_per_mol": {"ωB97M-V": -39.5, "PBE0-D3(BJ)": -44.6, "r²SCAN-D4": -48.1, "LC-ωPBE-D3(BJ)": -35.7, "CCSD(T)": -40.1, "ωB97M-V in C-PCM": -55.9}, "energy_without_thermal_terms_by_ωB97M-V_kJ_per_mol": -103.0, "centre": "Si6", "centre's_charge": 1.93, "centre's_neighbours": [{"atoms": "Si6–O5", "group": "O(Si), which leaves", "length_ang": 3.469, "bond_order": 0, "charge": -1.09, "hydrogen_bonds_accepted": 2}, {"atoms": "Si6–O7", "group": "OH", "length_ang": 1.631, "bond_order": 0.77, "charge": -0.97, "hydrogen_bonds_accepted": 0}, {"atoms": "Si6–O8", "group": "OH", "length_ang": 1.641, "bond_order": 0.74, "charge": -0.92, "hydrogen_bonds_accepted": 0}, {"atoms": "Si6–O9", "group": "OH", "length_ang": 1.642, "bond_order": 0.74, "charge": -0.95, "hydrogen_bonds_accepted": 0}, {"atoms": "Si6–O10", "group": "OH", "length_ang": 1.637, "bond_order": 0.75, "charge": -0.95, "hydrogen_bonds_accepted": 0}]}], "barrier": {"at_25_C_kJ_per_mol": {"ωB97M-V": 51.6, "PBE0-D3(BJ)": 58.5, "r²SCAN-D4": 54.4, "LC-ωPBE-D3(BJ)": 54.6, "CCSD(T)": 55.0, "ωB97M-V in C-PCM": 50.3}, "range_over_the_methods_kJ_per_mol": 8.2, "that_range_as_percent_of_ωB97M-V's_barrier": 16, "by_ωB97M-V_it_runs": "from the reactants' complex to saddle 1", "its_parts_by_ωB97M-V_kJ_per_mol": {"energy_in_a_vacuum": 39.3, "the_continuum": 7.7, "zero_point_energy": 0.2, "thermal_enthalpy": -3.3, "minus_T_times_entropy": 7.7}, "the_same_rise_by_the_structures'_B3LYP-D4_kJ_per_mol": 68.0}, "rates": [{"celsius": 25, "barrier_by_ωB97M-V_kJ_per_mol": 51.6, "log10_of_the_rate_per_second_with_1_mol_per_L_of_etchant": {"ωB97M-V": 3.7, "PBE0-D3(BJ)": 2.5, "r²SCAN-D4": 3.3, "LC-ωPBE-D3(BJ)": 3.2, "CCSD(T)": 3.2, "ωB97M-V in C-PCM": 4.0}, "log10_of_the_dilute_rate_constant_from_the_separate_reactants_by_ωB97M-V_L_per_mol_s": "so high that the reactants' meeting would limit it"}, {"celsius": 80, "barrier_by_ωB97M-V_kJ_per_mol": 52.8, "log10_of_the_rate_per_second_with_1_mol_per_L_of_etchant": {"ωB97M-V": 5.1, "PBE0-D3(BJ)": 4.1, "r²SCAN-D4": 4.7, "LC-ωPBE-D3(BJ)": 4.6, "CCSD(T)": 4.6, "ωB97M-V in C-PCM": 5.3}}], "net_reaction": {"about": "That bond's reaction with the neutral reagent, between separate molecules in the continuum with no explicit water, each at 1 mol/L but for water, which is pure. Against eight measured equilibria, ωB97M-V's net reactions are 28 kJ/mol (109%) too favourable for the four in which HF replaces a borate's OH, and 6 (47%) off on average for the rest.", "smiles": "O + O[Si](O)(O)O[Si](O)(O)O >> O[Si](O)(O)O + O[Si](O)(O)O", "free_energy_at_25_C_kJ_per_mol": {"ωB97M-V": 0.0, "PBE0-D3(BJ)": 0.2, "r²SCAN-D4": -0.7, "LC-ωPBE-D3(BJ)": 1.8, "CCSD(T)": 1.7, "ωB97M-V in C-PCM": 1.0}, "energy_without_thermal_terms_by_ωB97M-V_kJ_per_mol": 18.4}, "other_saddles_or_held_points": {"about": "These are the structures' own B3LYP-D4 energies, with no thermal terms, above the reactants' complex. None is on the paths above.", "list": [{"between": ["the reactants' complex", "an adduct"], "is_a_saddle": true, "energy_kJ_per_mol": 76.4, "changing_bonds_ang": ["Si–O 2.24"]}, {"between": ["intermediate 1", "an adduct"], "is_a_saddle": true, "energy_kJ_per_mol": 84.7, "changing_bonds_ang": ["O–H 1.23", "O–H 1.20", "O–H 1.31", "O–H 1.13"]}]}, "starts_in_the_search": 10430, "series": ["Si–OSi(OH)₃, with OH or F on the centre, in which what changes is the number of F groups on the centre", "Si(OH)–OSi(OH)₃, with OH or OSi(OH)₃ on the centre, in which what changes is the number of OSi(OH)₃ groups on the centre", "Si(OH)₃ bound to another Si through O, in which what changes is the group that leaves", "Si(OH)₃ bound to a glass's dopant through O, in which what changes is the group that leaves", "Si–OSi(OH)₃, with OH or CH₃ on the centre, in which what changes is the number of CH₃ groups on the centre", "M(OH)₃–OM(OH)₃, in which what changes is the element M", "M(OH)₃–OSi(OH)₃, in which what changes is the element M", "Si(OH)₃–OSi(OH)₃ with each etchant"], "structures_ang": {"the separate cluster": ["O -1.557 0.473 2.389", "Si -0.546 -0.387 1.442", "O -1.241 -1.705 0.764", "O 0.661 -0.760 2.476", "O -0.027 0.503 0.187", "Si 0.542 0.548 -1.333", "O -0.601 0.223 -2.450", "O 1.672 -0.627 -1.416", "O 1.112 2.045 -1.658", "H -2.380 0.815 2.008", "H -1.608 -2.391 1.341", "H 1.400 -1.299 2.157", "H -1.300 0.872 -2.620", "H 2.145 -0.771 -2.250", "H 1.728 2.463 -1.038"], "the reactants' complex": ["O 0.187 -0.033 2.396", "Si 0.988 0.854 1.279", "O 1.633 2.158 2.030", "O 2.282 0.084 0.649", "O -0.042 1.313 0.099", "Si -0.974 0.681 -1.111", "O -2.456 1.354 -0.784", "O -0.939 -0.902 -1.153", "O -0.419 1.285 -2.553", "O -1.330 -1.937 1.236", "O 1.521 -1.829 -1.090", "H -0.389 -0.770 2.049", "H 1.060 2.689 2.602", "H 2.091 -0.638 -0.011", "H -3.183 1.111 -1.375", "H 1.916 -1.740 -1.970", "H -0.402 2.249 -2.649", "H -0.894 -2.802 1.263", "H 0.565 -1.519 -1.193", "H -1.216 -1.609 0.287"], "saddle 1": ["O -1.919 -0.030 -1.072", "Si -0.558 0.730 -1.568", "O -0.922 2.079 -2.421", "O 0.323 -0.158 -2.623", "O 0.336 1.080 -0.247", "Si 0.533 0.706 1.347", "O 1.408 2.037 1.888", "O -0.821 0.902 2.286", "O 1.710 -0.388 1.737", "O 0.836 -2.393 -1.157", "O -0.561 -1.238 0.734", "H -1.638 -0.624 -0.296", "H 1.757 -2.447 -0.861", "H 0.616 -1.023 -2.232", "H 0.969 2.891 1.776", "H -1.504 0.242 2.095", "H 1.435 -1.288 1.506", "H 0.320 -2.029 -0.362", "H -1.477 2.752 -2.001", "H -0.842 -1.799 1.472"], "intermediate 1": ["O -2.674 0.723 -1.960", "Si -1.321 -0.054 -1.420", "O -0.388 -0.073 -2.767", "O -1.734 -1.583 -0.949", "O -0.612 0.688 -0.187", "Si 0.200 0.364 1.345", "O -0.571 -1.151 1.425", "O 1.703 0.459 0.539", "O -0.458 1.780 1.998", "O 2.189 -0.328 -1.986", "O 0.974 0.007 2.893", "H -3.441 0.728 -1.369", "H 2.479 -1.252 -1.948", "H -1.404 -1.728 -0.030", "H -0.340 -1.654 2.218", "H 2.442 0.280 1.139", "H -0.980 2.261 1.339", "H 2.045 -0.061 -1.038", "H 0.580 -0.201 -2.585", "H 1.310 0.795 3.342"], "saddle 2": ["O -2.048 -1.136 0.864", "Si -0.770 -1.607 -0.094", "O -1.322 -2.339 -1.467", "O 0.005 -2.883 0.614", "O 0.095 -0.302 -0.329", "Si 0.371 1.648 0.687", "O 0.013 2.198 -0.844", "O -0.913 1.257 1.655", "O 0.766 3.137 1.384", "O 1.857 0.977 1.009", "O 1.885 -0.427 -2.339", "H -2.587 -1.807 1.307", "H -1.787 -1.780 -2.107", "H 0.498 -2.699 1.427", "H -0.246 1.459 -1.415", "H -1.408 0.438 1.455", "H 0.054 3.791 1.373", "H 1.895 0.072 0.666", "H 1.228 -0.378 -1.592", "H 2.413 0.379 -2.251"], "the products' complex": ["O 1.854 2.817 0.919", "Si 0.989 1.737 0.003", "O 0.864 2.475 -1.473", "O 1.938 0.401 -0.303", "O -0.366 1.260 0.661", "Si -0.562 -2.193 0.394", "O -0.546 -1.125 1.627", "O -0.683 -3.730 0.957", "O 0.819 -2.069 -0.485", "O -1.896 -2.027 -0.540", "O -2.408 0.608 -0.873", "H 1.859 2.669 1.876", "H 0.425 3.337 -1.504", "H 2.814 0.537 -0.693", "H -0.458 -0.154 1.329", "H 0.091 -4.112 1.395", "H 1.283 -1.197 -0.456", "H -2.157 -1.088 -0.738", "H -2.228 0.919 -1.773", "H -1.631 0.934 -0.321"]}, "run_times": ["search by a learned potential (OrbMol-v2) plus a model of solvation, 2 runs (15 to 20 atoms): 152 to 1,300 s each on 16 vCPUs (AMD EPYC).", "convergence of saddles, with the descents to their ends, by B3LYP-D4 in C-PCM water, in PySCF, 4 runs (20 atoms): 316 to 556 s each on 8 vCPUs (AMD EPYC).", "relaxation of the lowest candidates by B3LYP-D4 in C-PCM water, in PySCF, 4 runs (15 to 20 atoms): 236 to 308 s each on 8 vCPUs (AMD EPYC, Intel Xeon).", "vibrations by B3LYP-D4 in C-PCM water, in PySCF, 6 runs (15 to 20 atoms): 172 to 396 s each on 16 vCPUs (AMD EPYC, Intel Xeon).", "def2-TZVPD single points in PySCF, in four functionals in SMD water, and in ωB97M-V also in C-PCM and a vacuum, 11 runs (3 to 20 atoms): 18 to 804 s each on 4 vCPUs (AMD EPYC, Intel Xeon).", "search by a learned potential (OrbMol-v2) plus a model of solvation, 3 runs (3 to 9 atoms): 10 to 234 s each on 4 vCPUs (AMD EPYC).", "relaxation of the lowest candidates by B3LYP-D4 in C-PCM water, in PySCF, 3 runs (3 to 9 atoms): 17 to 57 s each on 4 vCPUs (AMD EPYC).", "vibrations by B3LYP-D4 in C-PCM water, in PySCF, 3 runs (3 to 9 atoms): 7 to 62 s each on 4 vCPUs (AMD EPYC)."]}